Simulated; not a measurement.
{"formula": "Li2Sn", "space_group": "Cmcm", "property": "electric field gradients and quadrupole couplings", "method": {"name": "r²SCAN", "program": "dft", "known_error": "In our tests on 74 crystals, 83 quadrupole couplings of various elements lay typically 10% from the measured ones, and within 25% four times in five, though small ones can be far off."}, "notes": ["The gradients are for atoms at rest. Vzz is the tensor's principal value of largest size. A coupling is the size of eQVzz/h, for the isotope's tabulated quadrupole moment Q (Stone, IAEA, INDC(NDS)-0833, 2021).", "Spin–orbit coupling is left out, which can move the gradients at and beside Sn. In our tests it moved some heavy elements' by next to nothing, and Bi's in Bi₂Se₃ by over half."], "caution": "Some of these results are doubtful; see the notes after them.", "values": {"sites": {"Li": {"Vzz_1e21_V_per_m2": -0.03}, "Sn": {"Vzz_1e21_V_per_m2": -23.9, "asymmetry": 0.25}}}, "structure": {"cell": {"a": 9.019, "b": 5.079, "c": 4.884}, "sites": [["Li", "8g", 0.17, 0.1865, 0.25], ["Sn", "4c", 0, 0.6938, 0.25]], "relaxed_in": "r²SCAN", "starting_structure": "a calculated one from the Open Quantum Materials Database"}, "ground_state": {"method": "r²SCAN", "program": "dft", "energy_above_hull_meV_per_atom": 6, "magnetic_order": "none"}, "notes_on_the_results": {"notes": ["Among the atoms of Li, Vzz lies along 2 different directions.", "At Sn, a coarser mesh of k-points may change the gradient by up to a quarter, or by 0.04 × 10²¹ V/m² where it is small.", "At Li the asymmetry comes out as 0.07, with Vzz at 57° to its shortest bond (to Li), and 7Li's coupling and highest NQR line as 0.031 and 0.015 MHz. Only Vzz is given as a value, and it shows only that the gradient is near zero, since in a metal so small a one may be mostly the k-mesh's noise."]}, "run_times": {"this_property": ["r²SCAN single point with electric field gradients, 2 runs (6 atoms): 5 s (1,760 k-points) and 11 s (3,744 k-points) on 16 vCPUs."]}}